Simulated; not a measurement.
{"formula": "MoO3", "space_group": "P2_1/c", "property": "phonon spectrum", "method": {"name": "harmonic phonons by finite displacements in r²SCAN", "program": "The DFT code for the forces and phonopy 4.13 for the interpolation, with our own scripts for the force constants and sums", "known_error": "In our tests of r²SCAN on insulators without moments, the highest optical frequency at Γ, without any longitudinal shift, was typically 1.3% from the measured one (91 crystals) and the entropy at 298 K 1.2% (62), with nine in ten within about 6 and 4%, but one soft polar mode was 30% too low."}, "notes": ["The force constants are from frozen waves at 8 distinct wavevectors, on a superlattice that is at least 10 Å across.", "The LO–TO splitting is from Born charges and ε∞ found by perturbation theory with r²SCAN.", "The sums over the modes are given whether or not the crystal survives to each temperature, and leave out anharmonicity and thermal expansion.", "An instability between the calculated wavevectors could be missed, as could a weak one to a uniform strain.", "The Debye temperature is that of a Debye spectrum with the same mean frequency, and can lie far from the usual one, which rests on the sound waves.", "Wavevectors q are in the reciprocal axes of the conventional cell.", "The remaining notes are on the crystal's structure and ground state.", "A crystal with this formula and space group has been made, but this one began from another, predicted structure, and needn't have the same arrangement of atoms.", "The gap in r²SCAN is typically 20 to 30% too narrow, by our tests."], "caution": "Some of these results are doubtful; see the notes after them.", "structure": {"cell": {"a": 5.53, "b": 5.484, "c": 7.183, "beta": 91.26}, "sites": [["Mo", "4e", 0.2437, 0.1665, 0.2411], ["O", "4e", 0.0238, 0.505, 0.2846], ["O", "4e", 0.2537, 0.1884, 0.5033], ["O", "4e", 0.4597, 0.5574, 0.7151]], "relaxed_in": "r²SCAN", "starting_structure": "a guess, made by putting other elements into another crystal's structure, and relaxing or resizing it with learned potentials"}, "values": {"has_imaginary_modes": false, "highest_frequency_cm-1": 1031, "optical_frequencies_at_gamma_cm-1": [63, 67, 76, 85, 96, 128, 149, 178, 180, 199, 214, 228, 232, 264, 275, 277, 295, 296, 296, 300, 316, 329, 335, 345, 351, 358, 371, 397, 410, 415, 429, 438, 487, 495, 547, 755, 764, 767, 839, 856, 905, 911, 943, 1014, 1031], "frequencies_at_zone_boundary_cm-1": {"q = (0, 0, 1/2)": [60, 60, 75, 75, 88, 88, 142, 142, 150, 150, 207, 207, 219, 219, 249, 249, 256, 256, 281, 281, 291, 291, 327, 327, 345, 345, 368, 368, 389, 389, 396, 396, 404, 404, 443, 443, 672, 672, 766, 766, 849, 849, 907, 907, 942, 942, 1024, 1024], "q = (1/2, 0, 0)": [70, 72, 93, 105, 108, 127, 142, 145, 150, 175, 178, 181, 204, 204, 211, 225, 247, 258, 258, 265, 273, 276, 313, 324, 334, 338, 358, 367, 381, 384, 388, 394, 405, 405, 466, 467, 521, 526, 757, 760, 875, 882, 883, 891, 997, 998, 1005, 1006], "q = (1/2, 1/2, 0)": [70, 70, 75, 75, 107, 107, 150, 150, 170, 170, 189, 189, 213, 213, 240, 240, 254, 254, 273, 273, 299, 299, 318, 318, 329, 329, 351, 351, 369, 369, 380, 380, 429, 429, 459, 459, 524, 524, 788, 788, 812, 812, 834, 834, 998, 998, 1007, 1007], "q = (0, 1/2, 0)": [72, 72, 92, 92, 107, 107, 141, 141, 161, 161, 182, 182, 206, 206, 215, 215, 235, 235, 256, 256, 292, 292, 306, 306, 332, 332, 369, 369, 384, 384, 392, 392, 412, 412, 468, 468, 524, 524, 791, 791, 845, 845, 846, 846, 999, 999, 1004, 1004], "q = (1/2, 0, 1/2)": [89, 89, 101, 101, 132, 132, 143, 143, 179, 179, 181, 181, 212, 212, 226, 226, 262, 262, 276, 276, 303, 303, 318, 318, 358, 358, 359, 359, 380, 380, 392, 392, 414, 414, 418, 418, 690, 690, 700, 700, 878, 878, 888, 888, 998, 998, 1006, 1006], "q = (0, 1/2, 1/2)": [96, 96, 103, 103, 128, 128, 131, 131, 176, 176, 178, 178, 205, 205, 235, 235, 248, 248, 264, 264, 284, 284, 349, 349, 359, 359, 366, 366, 371, 371, 386, 386, 411, 411, 433, 433, 701, 701, 735, 735, 843, 843, 847, 847, 1002, 1002, 1002, 1002], "q = (1/2, 1/2, 1/2)": [116, 116, 118, 118, 147, 147, 158, 158, 166, 166, 181, 181, 221, 221, 226, 226, 262, 262, 277, 277, 326, 326, 338, 338, 352, 352, 355, 355, 372, 372, 381, 381, 411, 411, 414, 414, 723, 723, 733, 733, 815, 815, 818, 818, 1004, 1004, 1005, 1005]}, "dispersion_cm-1": {"(ζ, 0, 0)": {"ζ = 0": [0, 0, 0, 63, 67, 76, 85, 96, 128, 149, 178, 180, 199, 214, 228, 232, 264, 275, 277, 296, 296, 300, 306, 316, 329, 335, 345, 358, 358, 395, 397, 410, 415, 429, 438, 487, 495, 547, 755, 764, 839, 856, 905, 911, 943, 989, 1015, 1031], "ζ = 1/4*": [42, 43, 64, 79, 97, 105, 108, 123, 148, 166, 177, 177, 186, 219, 229, 232, 247, 256, 270, 284, 284, 297, 303, 323, 327, 343, 354, 357, 372, 388, 393, 401, 405, 423, 450, 481, 504, 541, 755, 766, 853, 866, 899, 904, 959, 992, 1011, 1027], "ζ = 1/2": [70, 72, 93, 105, 108, 127, 142, 145, 150, 175, 178, 181, 204, 204, 211, 225, 247, 258, 258, 265, 273, 276, 313, 324, 334, 338, 358, 367, 381, 384, 388, 394, 405, 405, 466, 467, 521, 526, 757, 760, 875, 882, 883, 891, 997, 998, 1005, 1006]}, "(0, ζ, 0)": {"ζ = 0": [0, 0, 0, 63, 67, 85, 86, 96, 128, 149, 178, 180, 200, 214, 228, 232, 265, 277, 282, 295, 296, 296, 300, 316, 331, 335, 345, 351, 371, 379, 397, 410, 415, 429, 454, 487, 495, 547, 755, 764, 767, 856, 901, 911, 941, 985, 1014, 1031], "ζ = 1/4*": [41, 47, 64, 79, 97, 99, 106, 109, 150, 168, 171, 193, 196, 207, 212, 231, 235, 267, 273, 278, 285, 298, 306, 319, 321, 350, 350, 363, 367, 375, 401, 403, 410, 425, 458, 481, 505, 541, 764, 790, 794, 831, 887, 892, 966, 989, 1010, 1025], "ζ = 1/2": [72, 72, 92, 92, 107, 107, 141, 141, 161, 161, 182, 182, 206, 206, 215, 215, 235, 235, 256, 256, 292, 292, 306, 306, 332, 332, 369, 369, 384, 384, 392, 392, 412, 412, 468, 468, 524, 524, 791, 791, 845, 845, 846, 846, 999, 999, 1004, 1004]}, "(0, 0, ζ)": {"ζ = 0": [0, 0, 0, 63, 67, 76, 85, 96, 128, 178, 180, 199, 214, 227, 232, 264, 275, 275, 292, 296, 296, 300, 316, 329, 335, 345, 348, 358, 361, 397, 400, 412, 415, 429, 438, 487, 495, 755, 764, 767, 839, 856, 905, 911, 934, 943, 1015, 1031], "ζ = 1/4*": [36, 38, 70, 72, 73, 92, 99, 118, 165, 172, 193, 200, 204, 214, 236, 255, 267, 271, 272, 290, 297, 303, 322, 332, 340, 343, 351, 364, 369, 399, 402, 408, 409, 418, 427, 473, 566, 736, 764, 767, 843, 854, 906, 909, 937, 943, 1017, 1030], "ζ = 1/2": [60, 60, 75, 75, 88, 88, 142, 142, 150, 150, 207, 207, 219, 219, 249, 249, 256, 256, 281, 281, 291, 291, 327, 327, 345, 345, 368, 368, 389, 389, 396, 396, 404, 404, 443, 443, 672, 672, 766, 766, 849, 849, 907, 907, 942, 942, 1024, 1024]}}, "density_of_states": {"bin_width_cm-1": 100, "percent_of_modes": [7, 18, 20, 22, 9, 2, 2, 5, 8, 4, 5]}, "mean_frequency_cm-1": 407, "mean_frequency_by_element_cm-1": {"Mo": 283, "O": 448}, "debye_temperature_of_the_mean_frequency_K": 781, "widest_gap_cm-1": 23, "branch_groups": [{"branches": 36, "range_cm-1": [0, 487], "kinetic_energy_percent": {"O": 70, "Mo": 30}}, {"branches": 8, "range_cm-1": [495, 911], "kinetic_energy_percent": {"O": 88, "Mo": 12}}, {"branches": 4, "range_cm-1": [934, 1031], "kinetic_energy_percent": {"O": 92}}], "zero_point_energy_meV_per_atom": 75.7, "vibrational_free_energy_meV_per_atom": {"50 K": 76, "100 K": 74, "200 K": 65, "298 K": 50, "600 K": -33, "1000 K": -197}, "vibrational_entropy_J_per_K_mol_atoms": {"50 K": 1.2, "100 K": 4.6, "200 K": 12.2, "298 K": 18.7, "600 K": 33.1, "1000 K": 45.0}, "isochoric_heat_capacity_J_per_K_mol_atoms": {"50 K": 2.7, "100 K": 7.6, "200 K": 14.4, "298 K": 18.0, "600 K": 22.5, "1000 K": 24.0}, "isochoric_specific_heat_at_298_K_J_per_g_K": 0.501, "mean_on_site_force_constant_N_per_m": {"Mo": 744, "O": 266}, "rms_displacement_along_one_axis_at_298_K_Å": null, "rms_displacement_along_one_axis_at_0_K_Å": null, "rms_displacement_by_axis_at_298_K_Å": null}, "measured": ["Measured on MoO3 (Pnma): Debye temperature 340 K (calorimetric, specific heat).", "Measured on MoO3 (orthorhombic, Pnma): heat capacity 75 J/(mol K) (298 K).", "Measured on MoO3 (Pnma): heat capacity 75.03 J/(mol K) (298 K).", "Measured on MoO3 (α, orthorhombic, Pnma): highest zone-centre phonon 995 cm⁻¹ (powder, Raman-active modes only, Raman scattering).", "Measured on MoO3 (orthorhombic alpha, Pnma): highest zone-centre phonon 994 cm⁻¹ (powder, micro-Raman).", "Measured on MoO3 (orthorhombic alpha, Pnma): highest zone-centre phonon 996 cm⁻¹ (300 K, micro-Raman).", "Measured on MoO3 (Pnma): standard entropy 18.68 cal/(mol K) (298 K).", "Measured on MoO3 (orthorhombic, Pnma): standard entropy 78 J/(mol K), or 19.5 J/(K·mol of atoms) (298 K)."], "ground_state": {"method": "r²SCAN", "program": "dft", "energy_above_hull_meV_per_atom": 0, "magnetic_order": "none"}, "notes_on_the_results": {"notes": ["No mode is imaginary at the wavevectors that were calculated. Between them the interpolation dips to 15i cm⁻¹ in a few modes, which is probably its own error. Calculated directly at q = (1/8, 0, 1/8), where it gave 11i, the lowest mode is 30 cm⁻¹.", "The optical frequencies at Γ are without the shift of the longitudinal modes, which takes none above the highest.", "The zone's boundary is listed only where a wave doubles the cell. The softest mode there has 57% of its kinetic energy on O and 43% on Mo. O moves furthest.", "The displacements are unsettled and may be far off, and the sums at 50 to 200 K are less sure than the rest, since they rest on the longest waves, which the interpolation makes too soft.", "The dispersion's lines are in the reciprocal axes of the conventional cell, and run from Γ up to the wave that doubles the primitive cell. A point with * is interpolated, which is least sure for the lowest branches, and can make a real mode imaginary. At ζ = 0 the longitudinal modes have their shift for that direction. Here the interpolation may well make the lowest modes too soft."]}, "run_times": {"this_property": ["r²SCAN single point, 2 runs (16 atoms): 20 s (144 k-points) and 22 s (128 k-points) on 4 vCPUs (AMD EPYC).", "r²SCAN single point, 120 runs: from 10 s (16 atoms, 128 k-points) to 2.5 min (128 atoms, 18 k-points) on 16 vCPUs (AMD EPYC), summing to 66 min.", "r²SCAN DFPT permittivity and Born charges with their ground state (16 atoms, 72 k-points, further k-points of its own for the field's response): 22 s on 16 vCPUs (AMD EPYC).", "phonopy, phonon spectrum and thermal properties from given force constants (16 atoms): 4 s on 4 vCPUs (AMD EPYC).", "phonopy, phonon density of states from given force constants (16 atoms): 2 s on 4 vCPUs (AMD EPYC).", "phonopy, phonon dispersion from given force constants (16 atoms): 1 s on 4 vCPUs (AMD EPYC).", "Together these used 18 vCPU-hours."]}}